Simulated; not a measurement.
{"material": "amorphous In₉₂W₈ oxide", "nominal_atomic_percent": {"In": 35.11, "O": 61.83, "W": 3.05}, "how_its_cells_were_made": "The learned potential PET-MAD-S 1.6 cooled 6 melts of about 100 atoms (starting temperature 3000 to 3500 K) at 66 to 76 K/ps, with its pressure corrected to DFT's, to 45% of their starting temperature, and then to 300 K in a few ps. VASP, in r²SCAN+rVV10 without spin, then relaxed each glass's atoms and volume at 0 K. Springs kept the hot anions from pairing. So fast a quench leaves more disorder than a real glass has, and the composition may really crystallise or unmix.", "cell": "Number 3 of 6. One cell's values scatter about the glass's.", "atoms_in_the_cell": {"In": 34, "O": 60, "W": 3}, "structure": {"method": "A learned potential's quench, last relaxed in r²SCAN+rVV10 by our DFT code.", "cubic_cell_side_angstrom": 10.847, "positions_angstrom": {"In": [[4.54, 3.95, 5.47], [9.74, 10.69, 2.78], [6.9, 2.79, 7.64], [6.53, 4.07, 0.66], [4.11, 3.1, 2.23], [9.61, 6.68, 10.19], [9.65, 3.22, 5.65], [0.99, 7.68, 2.22], [1.28, 2.24, 3.25], [10.36, 10.03, 10.47], [6.6, 5.53, 3.75], [4.62, 0.29, 5.8], [9.5, 7.64, 4.47], [1.28, 5.19, 4.37], [7.98, 5.73, 6.78], [4.09, 6.83, 1.98], [4.48, 4.57, 8.6], [9.75, 3.12, 9.49], [9.74, 4.35, 2.08], [3.45, 7.5, 5.26], [6.58, 8.91, 4.85], [1.42, 5.24, 7.66], [7.04, 8.87, 1.72], [4.55, 1.32, 10.09], [6.55, 10.13, 8.43], [1.67, 4.43, 0.01], [6.99, 1.89, 4.21], [1.48, 1.41, 0.09], [0.01, 8.24, 7.44], [1.99, 7.54, 10.16], [1.71, 2.28, 7.35], [7.54, 1.14, 0.68], [2.7, 10.25, 7.99], [1.25, 10.16, 4.98]], "O": [[1.86, 8.9, 6.55], [2.93, 9.67, 3.72], [7.79, 5.03, 2.06], [4.74, 8.95, 5.85], [5.65, 3.42, 3.69], [4.68, 0.04, 7.98], [9.54, 9.63, 8.51], [9.94, 6.69, 6.31], [10.02, 9.65, 5.94], [3.22, 3.79, 7.12], [7.53, 7.01, 5.11], [8.61, 10.17, 0.95], [5.68, 2.16, 1.09], [5.87, 8.09, 8.45], [8.37, 1.54, 2.64], [0.69, 3.78, 6.25], [6.24, 10.78, 10.35], [3.22, 0.09, 0.31], [2.46, 1.24, 8.98], [5.9, 7.56, 2.92], [5.67, 2.14, 6.07], [8.81, 3.75, 7.68], [10.8, 8.04, 0.38], [5.23, 7.68, 0.21], [5.19, 10.05, 1.96], [6.0, 0.06, 4.3], [10.42, 1.25, 10.09], [0.64, 10.75, 1.41], [3.13, 2.92, 0.25], [2.74, 3.67, 3.87], [2.82, 8.61, 1.32], [8.09, 2.96, 10.7], [8.25, 9.15, 3.47], [0.4, 6.71, 8.83], [10.65, 1.11, 7.26], [0.15, 0.86, 4.2], [7.82, 7.64, 0.16], [1.42, 9.28, 9.28], [8.6, 1.37, 5.64], [3.11, 1.2, 2.67], [7.98, 0.98, 8.24], [2.92, 5.8, 9.19], [10.2, 4.86, 0.06], [2.56, 0.71, 6.1], [1.98, 6.26, 6.0], [2.53, 6.84, 3.46], [5.51, 2.87, 9.19], [4.86, 4.97, 1.6], [4.78, 5.88, 4.8], [5.98, 5.39, 9.9], [10.63, 3.67, 3.83], [0.91, 3.65, 9.01], [7.93, 4.25, 5.08], [7.51, 9.88, 6.6], [0.11, 8.94, 3.6], [10.54, 6.22, 3.14], [0.68, 3.05, 1.4], [6.03, 4.75, 7.15], [8.08, 6.59, 8.77], [2.09, 6.2, 0.93]], "W": [[3.46, 10.26, 2.04], [6.44, 7.13, 9.84], [9.16, 0.12, 6.97]]}}, "density": {"method": "The volume that VASP's r²SCAN+rVV10 gave after the learned potential's quench.", "known_error": "It was 4% from the measured density (root mean square) in 45 oxide glasses and dense films.", "g_per_cm3": 7.05}, "thermal_conductivity": {"method": "Calculated by the harmonic theory of Allen and Feldman, in r²SCAN+rVV10 without spin, by our plane-wave PAW DFT code. That relaxed the cell's atoms again at its volume, to 0.003 eV/Å, and found its force constants by perturbation theory, at 500 eV and Γ. They were interpolated to 4×4×4 wavevectors, with the long-ranged forces of the Born charges. A mode's diffusivity sums its couplings to the others by the heat flux, and we gave that sum's delta function a Gaussian's standard deviation of 1 meV, which is four spacings of the lower half of the modes. The modes have Bose–Einstein statistics, and the structure is frozen at every temperature. Anharmonicity, the long free paths of sound waves, any electrons' heat and a film's interfaces are left out.", "known_error": "It usually reads low, and it failed its check on films. For about 55 bulk oxide glasses at room temperature, it gave a median 0.8 of the measured value, and 0.65 to 1.1 for eight in ten. About a quarter of those were measured as diffusivities, which we multiplied by our own heat capacities. For 19 oxide and nitride films the median was 0.8 too, but that range was 0.5 to 1.6, and it predicted the changes between one laboratory's films no better than assuming none. In–Zn and In–Ga–Zn oxides read 0.45 to 0.75, and no oxide of Hf or Zr could be checked. Other temperatures are nearly unchecked, and the cold values can be much lower still, as Si₃N₄'s was at 100 K.", "at_300_k_w_per_m_k": 0.802, "along_x_y_and_z_at_300_k_w_per_m_k": [0.818, 0.827, 0.761], "by_temperature_w_per_m_k": {"100 K": 0.458, "150 K": 0.597, "200 K": 0.693, "250 K": 0.758, "300 K": 0.802, "400 K": 0.855, "500 K": 0.884, "600 K": 0.901}}, "dielectric_response": {"method": "Perturbation theory in r²SCAN+rVV10 by our DFT code, on a shifted 2×2×2 mesh, with the ions' part from the harmonic modes at Γ. One soft mode can dominate that part in a cell.", "known_error": "These weren't themselves checked against measurements. In 356 oxide cells both constants were a median 2% above those of a method in VASP, whose static constant erred by about 25% against measured oxides. That one was 1.6 to 1.8 times too high for five of nine films with much La or Zr, and only 0.4 to 0.6 of the four highest measured constants, those of Nb₂O₅, SrTa₂O₆, LaLuO₃ and a bismuth borate.", "electronic_dielectric_constant": 4.57, "static_dielectric_constant": 21.5, "mean_born_charges_e": {"In": 3.34, "O": -2.2, "W": 6.14}}, "run_times": ["r²SCAN+rVV10 relaxation, perturbation theory with a field and Allen–Feldman sums in our DFT code (97 atoms): 822 s on 16 vCPUs (AMD EPYC)."]}